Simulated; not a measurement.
{"step": "Ta(NH2)(HI)I4* → Ta(NH2)I4* + HI*", "face": "ε-TaN(10-11)", "about": "Part of a network of reactions for the thermal atomic layer deposition of TaN on itself. The slab was cut from the crystal at rev-vdW-DF2's lattice (a = 5.210, c = 2.913 Å), and is 9.2 Å thick, with its lowest 58% of atoms held and N outermost. In rev-vdW-DF2 it had the lowest surface energy of 12 endings with the film's own formula, of 4 low-index faces that aren't polar, each in its smallest cell. In rev-vdW-DF2's tests of this slab with Cl, CO and an adatom, a finer k-mesh than the energies' moved an energy of adsorption by up to 0.02 eV (0.7%), a wider cell (where the site was the same) by 0.006 eV (0.3%), and more held layers by 0.03 eV (1.1%), where the percentages are of those energies' mean size. Vibrations are taken on a rigid slab, so by the reduced mass the stretch of a bond to one of its N, other than H's, can be a quarter or more too low. The film is taken to be this form of the crystal, though it may grow in another, or be amorphous.", "method": "Plane-wave PAW DFT in our DFT code. rev-vdW-DF2 made the structures and vibrations, from starts that learned potentials proposed, and r²SCAN+rVV10, optB88-vdW and RPBE are single points on those structures. optB88-vdW is close kin to rev-vdW-DF2, so their agreement shows little, and RPBE has no dispersion, so it binds large fragments too weakly. A star marks what is adsorbed. Each fragment is alone in its cell on a clean face, where a film that grows is crowded and rough. Energies are electronic, with no zero-point energy unless they say so. The slab is Ta48N48, with its lowest 56 atoms held, in a cell of 1.12 nm² by 27.5 Å, with a dipole correction. Its k-mesh is 2×2 shifted for structures and 3×3 shifted for energies, which are extrapolated from a Gaussian smearing of 0.2 eV. Each energy had a search for lower electronic states. rev-vdW-DF2's also tested for a magnet, and the other methods have spin only where it found one. Wavenumbers are with the slab held still, so by the reduced mass the stretch of a bond to one of its atoms is too low, by up to about half where that atom is much the lighter. Reactants and products are each at their lowest found, and apart, from runs that aren't among those timed here. Atoms count as bonded within 1.22 times the sum of their covalent radii plus 0.1 Å, and hollows of different stacking aren't told apart.", "search": "The learned potential PET-MAD began 18 scans and 40 guesses with the bonds half made, and refined the lowest, which it also tried at 24 other places. Another learned potential climbed from 32 copies of the lowest tops. DFT tried 2 of the lowest paths, and a lower one may exist. Moves between sites and conformers are taken to be faster than the step. One calculator jumped between all these structures, which is the likely cause of any warning on its trajectory's energy.", "known_errors": ["Against 15 barriers of small molecules on Ru, Rh, Ir and NiAl, derived from measurements (three are those of functionals that match molecular beams, one of them RPBE), the mean absolute error was 0.41 eV (46% of the mean size) in rev-vdW-DF2, 0.50 (55%) in r²SCAN+rVV10, 0.35 (39%) in optB88-vdW and 0.16 (18%) in RPBE. On average rev-vdW-DF2 put the 7 from the gas 0.56 eV (77%) too low, the 5 splittings on the surface 0.29 eV (31%) too low and the 3 recombinations 0.28 eV (22%) too high. In rev-vdW-DF2, 29 differences between them of over 0.2 eV (0.87 on average) were 58% off, and 86% had the right sign. So rev-vdW-DF2 missed our pass mark (0.2 eV and 25%, with differences under 50% off and 85% right in sign). RPBE met it. Trends between faces are barely tested. No measured case had a halogen, a precursor or a large ligand, or was on Mo or a silicide.", "In all 26 whole reactions that were checked against tabulated enthalpies (of metal halides, carbonyls and RuO₄), all four methods put the way from the gaseous precursor to the film too far uphill, by a mean 1.6 to 1.9 eV a molecule (47% to 57% of the mean size). Their spread doesn't show this error, and how it's shared among the steps is unknown.", "A random 162 steps were searched again on PET-MAD alone, about three times as hard and from another seed. In rev-vdW-DF2 its top was over 0.1 eV lower (about 14% of a typical barrier) in 24, and that much higher in 11. Only 10 of the lower ones were converged saddles that lead to the products, and those were at most 0.5 eV lower.", "As a test of the program alone, VASP made r²SCAN+rVV10 single points on the same structures for 1099 steps of smaller fragments without spin. Its barriers differed from our DFT code's by a mean 0.004 eV (0.6% of their mean size), and by at most 0.03."], "outcome": "The top is a saddle that was converged on DFT's forces, with a negative curvature along its mode. DFT relaxations from its two sides gave the structures before and after it. Those could stop at 0.05 eV/Å, so either may be a shelf and no true minimum.", "top_above_the_reactants_eV": {"rev-vdW-DF2": 0.26, "r²SCAN+rVV10": 0.27, "optB88-vdW": 0.26, "RPBE": 0.23, "range": "0.04 eV, 16% of their mean size (0.01 eV without RPBE)"}, "reaction_energy_eV": {"rev-vdW-DF2": -3.62, "r²SCAN+rVV10": -3.54, "optB88-vdW": -3.53, "RPBE": -2.91, "range": "0.71 eV, 21% of their mean size (0.09 eV without RPBE)", "signs": "agree"}, "rates": {"about": "By transition-state theory, at kT/h over the highest in free energy of the top and the two sides, with no tunnelling, diffusion or count of equivalent paths. Where two fragments meet, a constant is per site, and is to be multiplied by both coverages. The adsorbate's atoms vibrate harmonically on a rigid slab, with imaginary modes and those under 50 cm⁻¹ raised to that, which understates the entropy of what is loosely bound.", "°C": [200, 300, 400], "forward": {"rev-vdW-DF2_zero_point_change_to_the_top_eV": -0.02, "rev-vdW-DF2_prefactor_over_the_top_at_300_°C_per_s": "4.4e+12", "log10_rate_constant_per_s": {"rev-vdW-DF2": [10.1, 10.6, 10.9], "r²SCAN+rVV10": [10.0, 10.5, 10.8], "optB88-vdW": [10.1, 10.6, 10.9], "RPBE": [10.4, 10.8, 11.1], "range": [0.4, 0.3, 0.3], "range_without_RPBE": [0.1, 0.1, 0.1]}}, "backward": {"rev-vdW-DF2_zero_point_change_to_the_top_eV": -0.05, "rev-vdW-DF2_prefactor_over_the_top_at_300_°C_per_s": "7.8e+13", "log10_rate_constant_per_s": {"rev-vdW-DF2": [-26.9, -19.7, -14.7], "r²SCAN+rVV10": [-26.2, -19.1, -14.2], "optB88-vdW": [-26.1, -19.0, -14.0], "RPBE": [-19.2, -13.3, -9.2], "range": [7.7, 6.4, 5.5], "range_without_RPBE": [0.8, 0.7, 0.7]}}}, "in_rev-vdW-DF2": {"apart": {"Ta(NH2)(HI)I4*": "I to 2 Ta (×2); I to 1 Ta", "Ta(NH2)I4*": "Ta to 1 N and 3 Ta; I to 2 Ta (×2); I to 1 Ta; N to 1 Ta", "HI*": "I to 2 Ta"}, "along_the_path": {"before": {"eV_against_the_top_on_the_structures_mesh": -0.25, "parting_Ta1–I2_Å": 2.84, "bonded": "I to 2 Ta (×2); I to 1 Ta"}, "top": {"eV_against_the_top_on_the_structures_mesh": 0.0, "parting_Ta1–I2_Å": 2.89, "bonded": "I to 2 Ta (×3)"}, "after": {"eV_against_the_top_on_the_structures_mesh": -4.0, "parting_Ta1–I2_Å": 5.22, "bonded": "Ta to 2 N and 4 Ta; I to 2 Ta; I to 3 Ta; I to 1 Ta; N to 1 Ta"}}, "at_the_top": {"bonds_to_the_slab_Å": {"I4–Ta(s)": [2.87, 3.14], "I5–Ta(s)": [2.85, 3.27], "I6–Ta(s)": [2.94, 3.14]}, "own_bonds_Å": {"Ta1–I2": 2.89, "I2–H3": 1.67, "Ta1–I4": 3.21, "Ta1–I5": 2.84, "Ta1–I6": 3.09, "Ta1–I7": 2.75, "Ta1–N8": 1.96}, "bader_charge_e": -0.97, "bader_charges_e": {"Ta1": 1.51, "I2": 0.06, "I4": -0.52, "I5": -0.5, "I6": -0.54, "I7": -0.49, "N8": -1.16}, "work_function_eV": {"clean": 4.28, "with_it": 3.88}, "d_band_centre_of_the_bonded_atoms_when_clean_eV": 0.89, "moment_of_the_cell_μB": 1.44, "largest_move_of_a_slab_atom_Å": 0.08, "wavenumbers_cm-1": "30i 13 19 21 35 40 50 52 56 63 67 70 90 106 116 119 128 136 151 159 177 263 395 582 646 663 1515 1874 3352 3427", "structure_Å": "Ta1 0.00 0.00 3.05; I2 -1.01 2.15 4.69; H3 -1.75 1.20 5.85; I4 -2.91 -0.03 1.68; I5 1.01 -2.36 1.84; I6 1.05 2.60 1.76; I7 -1.36 -1.68 4.74; N8 1.71 0.10 3.98; H9 1.97 0.82 4.66; H10 2.50 -0.54 3.85; Ta(s) -2.22 -1.01 -1.23; Ta(s) -3.52 1.72 -0.52; Ta(s) -0.34 -3.61 -0.87; Ta(s) 1.88 -0.97 -0.50; Ta(s) -0.34 1.62 -0.87; Ta(s) 1.89 4.23 -0.53"}}, "notes": ["Past the top further bonds part, to give Ta(NH2)I2* + HI* + 2 I*, so the path doesn't end at the equation's products, and any backward rate follows only from detailed balance."], "run_times": ["a search for a fragment's poses with the learned potential PET-MAD (106 atoms): 1,756 s on 16 vCPUs (Intel Xeon).", "a search for a step's saddles with the learned potential PET-MAD (106 atoms): 1,685 s on 16 vCPUs (AMD EPYC).", "rev-vdW-DF2 search for a saddle and its ends in our DFT code, with the learned potential PET-MAD choosing the steps, 2 runs (106 atoms): 1,144 to 11,410 s each on 16 vCPUs (AMD EPYC, Intel Xeon).", "rev-vdW-DF2 relaxation of a slab in our DFT code (96 atoms): 72 s on 16 vCPUs (AMD EPYC).", "rev-vdW-DF2 single point on a slab in our DFT code, with a search for lower electronic states, 2 runs (96 atoms): 88 to 674 s each on 16 vCPUs (AMD EPYC, Intel Xeon).", "r²SCAN+rVV10 single point on a slab in our DFT code, with a search for lower electronic states (96 atoms): 280 s on 16 vCPUs (AMD EPYC).", "optB88-vdW single point on a slab in our DFT code, with a search for lower electronic states (96 atoms): 127 s on 16 vCPUs (Intel Xeon).", "RPBE single point on a slab in our DFT code, with a search for lower electronic states (96 atoms): 103 s on 16 vCPUs (Intel Xeon).", "searches for saddles and their ends with a learned potential, and not DFT (106 atoms): 59 s on one shared H100.", "rev-vdW-DF2 single point on a slab in our DFT code, with a search for lower electronic states (106 atoms): 823 s on 32 vCPUs (AMD EPYC).", "r²SCAN+rVV10 single point on a slab in our DFT code, with a search for lower electronic states (106 atoms): 7,497 s on 32 vCPUs (Intel Xeon).", "optB88-vdW single point on a slab in our DFT code, with a search for lower electronic states (106 atoms): 1,685 s on 32 vCPUs (Intel Xeon).", "RPBE single point on a slab in our DFT code, with a search for lower electronic states (106 atoms): 367 s on 32 vCPUs (AMD EPYC).", "rev-vdW-DF2 force constants of an adsorbate by finite differences in our DFT code, 2 runs (106 atoms): 1,372 to 2,903 s each on 16 vCPUs (AMD EPYC)."]}